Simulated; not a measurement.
{"formula": "CsTcP", "space_group": "P4/nmm", "property": "band gap", "method": {"name": "HSE06, without phonons or spin–orbit coupling", "program": "dft", "known_error": "In our tests HSE06 closed several narrow gaps, of up to 0.3 eV, and an optical one of 0.75 eV. A zero can also be false where the real crystal has a lower symmetry."}, "notes": ["The run keeps the crystal's symmetry, so it could miss a gap that needs orbitals or charges to order.", "An atomic sphere holds only a third to three quarters of a 4d or 5d ion's spin."], "caution": "Some of these results are doubtful; see the notes after them.", "values": {"band_gap_eV": 0.0, "sizes_of_the_largest_moments_within_atomic_spheres_μB": {"Tc": 0.8}}, "structure": {"origin_choice": 2, "cell": {"a": 4.125, "c": 11.832}, "sites": [["Cs", "2c", 0.25, 0.25, 0.2722], ["Tc", "2a", 0.75, 0.25, 0], ["P", "2c", 0.25, 0.25, 0.9063]], "relaxed_in": "r²SCAN+rVV10", "starting_structure": "a calculated one from the Alexandria database"}, "ground_state": {"method": "r²SCAN+rVV10", "program": "dft", "energy_above_hull_meV_per_atom": 14, "band_gap_eV": 0.0, "magnetic_order": "ferromagnetic", "kind_of_order_is_decided_in_this_method": false}, "notes_on_the_results": {"notes": ["Neither spin has a gap at the Fermi level in HSE06.", "HSE06's run for the gap ends with other moments than the ground state's: the net moment per formula unit goes from 0.25 to 1.11 μB.", "The remaining notes are on the crystal's structure and ground state.", "The magnetic order is undecided, since the lowest states are too close to rank with confidence. DFT often gives a metal weak moments that the real one lacks, so this one's may not be real."]}, "run_times": {"this_property": ["HSE06 single point with band energies (6 atoms, 147 k-points, bands at 10 k-points, spin-polarised): 86 s on 16 vCPUs (Intel Xeon).", "HSE06 single point (6 atoms, 147 k-points, spin-polarised): 24 s on 16 vCPUs (AMD EPYC).", "Together these used 29 vCPU-minutes."]}}